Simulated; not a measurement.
{"material": "amorphous Zr₀.₉Hf₀.₁O₂ on monolayer MoTe₂", "family": "amorphous insulators on monolayer channels", "design": {"channel": "MoTe2", "host": "Zr", "guest": "Hf", "share": 0.1, "nitrogen": 0}, "what": "one periodic stack of amorphous Zr₀.₉Hf₀.₁O₂ and monolayer MoTe₂, with two interfaces", "formula": "Hf5Mo12Zr41H8O96Te24", "method": "A stack is periodic, with one perfect trigonal prismatic sheet of 12 formula units between the two faces of a film of the insulator. The film was melted and quenched alone by the learned potential PET-MAD, with every mass set to 25 u, and four hydrogens on each face, which extra anions balance (two H₂O in an oxide). Restraints kept it within 21 Å, the anions apart, and each hydrogen on an anion near its face. That potential, with D3's dispersion, laid the sheet on the film and set the stack's height. Then r²SCAN+rVV10 relaxed its atoms for up to about eight steps at Γ, and r²SCAN at one other k-point lined up the sheet and the film's middle by the potentials at their atoms. The insulator's edges are medians over 6 cells of the glass alone, which PET-MAD quenched and r²SCAN relaxed. They are from PBE0 with 1/ε∞ of exact exchange, in one snapshot of PET-MAD's zero-point and 300 K vibrations. The sheet is cut from the 2H crystal, as r²SCAN+rVV10 relaxes that. Its edges are the free sheet's in HSE06, each moved as spin–orbit coupling moves r²SCAN's. The code is our DFT code, but for the crystal, the spin–orbit shifts and the glass's ε∞, which are VASP's.", "check_against_measurements": {"summary": "This method failed its check, against 20 barriers for holes by photoemission on MoS₂ and WS₂ of one or more layers. A change of insulator was 1.31 eV off (root mean square), where 0.5 was allowed and predicting no change gives 1.28. The values were 1.0 eV off, and the worst, one each of TiO₂ and ZnO, 2.5 eV. Three changes of channel on silica were 0.95 eV off, against 0.57. Six conduction edges by internal photoemission were from 0.4 eV too low to 1.4 eV too high. These figures are from before hydrogen was tethered to the anions in the melt. The channel's gap, which the barrier for electrons subtracts, is unchecked, as are the density, the permittivity and the bonds.", "properties": {}}, "caveats": ["The barriers rest on the dipoles of the film's faces, which the potential and the assumed amount of hydrogen set, and the standard errors leave that out. The potential feels no long-range field, and nothing keeps a film unpolarised. So a stack's barriers are for the film's middle, between faces whose own can differ by 2 eV. An insulator that is grown on a sheet may meet it quite differently, and its screening of the sheet's gap isn't included.", "A stack has a gap if r²SCAN gives it over 0.3 eV at its one k-point. The others are averaged in, and the mean is unsound if they are the majority.", "By our own rule, a cell is partly crystallised if its cations' strongest Bragg peak is over half a perfect crystal's. Glassy ones have 0.15 to 0.4 of it, and some lie between.", "The hybrid's gaps of these glasses can miss those of real films by about 2 eV either way. Silica's is 9.9 eV against a measured 8.9 (Afanas'ev and Stesmans, 2000).", "The quick quench leaves defects in some films, such as molecules of water, or silicon with under four anions."], "this_stack": {"electron_barrier_ev": 1.266, "hole_barrier_ev": 2.937, "r2scan_gap_at_one_k_point_ev": 1.511}, "mean_of_all_stacks": {"electron_barrier_ev": 1.371, "hole_barrier_ev": 2.832, "percent_with_a_gap": 100.0}, "partly_crystallised": false, "strongest_bragg_peak_of_the_cations": 0.214, "closest_pair_across_without_hydrogen": {"atoms": "Te–O", "angstrom": 2.93}, "hydrogens_on_no_anion": 0, "oxygens_with_two_or_more_hydrogens": 0, "quench_ps": 14.4, "structure_from_learned_potential": {"lattice_angstrom": [[12.271, 0.0, 0.0], [-6.135, 10.627, 0.0], [0.0, 0.0, 24.245]], "sites_fractional": [["Mo", 0.1831, 0.6831, 0.0714], ["Te", 0.8502, 0.349, 0.997], ["Te", 0.8521, 0.3531, 0.1437], ["Mo", 0.3485, 0.0159, 0.0713], ["Te", 0.0172, 0.6841, 0.9969], ["Te", 0.0151, 0.6823, 0.1447], ["Mo", 0.1839, 0.1831, 0.0728], ["Te", 0.8485, 0.8504, 0.9979], ["Te", 0.8506, 0.8503, 0.1464], ["Mo", 0.3486, 0.5156, 0.0733], ["Te", 0.0184, 0.1835, 0.9991], ["Te", 0.0167, 0.1842, 0.1463], ["Mo", 0.5158, 0.8509, 0.0738], ["Te", 0.185, 0.517, 0.9974], ["Te", 0.1823, 0.5175, 0.1465], ["Mo", 0.5155, 0.3496, 0.0717], ["Te", 0.1823, 0.0171, 0.9974], ["Te", 0.182, 0.0146, 0.146], ["Mo", 0.6838, 0.684, 0.0728], ["Te", 0.3486, 0.3499, 0.9982], ["Te", 0.3504, 0.3492, 0.1469], ["Mo", 0.8493, 0.0169, 0.0728], ["Te", 0.5151, 0.6833, 0.0008], ["Te", 0.5168, 0.6835, 0.147], ["Mo", 0.6826, 0.1841, 0.0718], ["Te", 0.3506, 0.8497, 0.9979], ["Te", 0.3474, 0.8499, 0.1467], ["Mo", 0.8497, 0.5173, 0.0701], ["Te", 0.5158, 0.1833, 0.9974], ["Te", 0.5143, 0.1823, 0.145], ["Mo", 0.0157, 0.85, 0.0714], ["Te", 0.6812, 0.5171, 0.9974], ["Te", 0.6838, 0.5155, 0.1456], ["Mo", 0.0186, 0.3514, 0.0715], ["Te", 0.6808, 0.0153, 0.9993], ["Te", 0.6834, 0.0192, 0.1471], ["O", 0.223, 0.2971, 0.7053], ["O", 0.7163, 0.3128, 0.3599], ["Zr", 0.8514, 0.4997, 0.3619], ["Zr", 0.1177, 0.0873, 0.4095], ["O", 0.9765, 0.1844, 0.6958], ["Zr", 0.509, 0.4163, 0.7639], ["O", 0.439, 0.2554, 0.8018], ["Zr", 0.1777, 0.3242, 0.5266], ["O", 0.6829, 0.2475, 0.2463], ["O", 0.6224, 0.5488, 0.8479], ["O", 0.1697, 0.8991, 0.803], ["Zr", 0.0277, 0.9295, 0.7677], ["O", 0.453, 0.1951, 0.303], ["Zr", 0.8467, 0.4068, 0.639], ["O", 0.4919, 0.5807, 0.5786], ["O", 0.8695, 0.0847, 0.8833], ["O", 0.5337, 0.1926, 0.5021], ["Zr", 0.6314, 0.9985, 0.6352], ["O", 0.2817, 0.5628, 0.6846], ["Zr", 0.3305, 0.4249, 0.4001], ["Zr", 0.302, 0.9508, 0.6479], ["O", 0.1239, 0.0875, 0.6323], ["Zr", 0.4055, 0.8304, 0.3638], ["O", 0.7098, 0.6901, 0.4402], ["Zr", 0.6507, 0.6989, 0.3667], ["O", 0.9386, 0.7156, 0.4935], ["O", 0.4665, 0.3845, 0.6844], ["O", 0.2378, 0.6857, 0.4167], ["O", 0.3842, 0.5503, 0.888], ["O", 0.9823, 0.4502, 0.4041], ["O", 0.4364, 0.8868, 0.4751], ["Zr", 0.7008, 0.2489, 0.4455], ["O", 0.1315, 0.8435, 0.5989], ["O", 0.7876, 0.6286, 0.3421], ["O", 0.6921, 0.1004, 0.5038], ["O", 0.5844, 0.8327, 0.3707], ["O", 0.8167, 0.864, 0.3386], ["O", 0.1412, 0.6084, 0.788], ["Zr", 0.7864, 0.0089, 0.3718], ["O", 0.4627, 0.0278, 0.8071], ["O", 0.4218, 0.731, 0.7964], ["Zr", 0.1388, 0.656, 0.5994], ["O", 0.4511, 0.4454, 0.4587], ["O", 0.2761, 0.6086, 0.5709], ["O", 0.9203, 0.8932, 0.6919], ["O", 0.7727, 0.4493, 0.4443], ["O", 0.804, 0.3507, 0.5338], ["Hf", 0.1486, 0.7621, 0.7498], ["O", 0.0257, 0.7794, 0.2696], ["O", 0.6413, 0.0757, 0.7165], ["O", 0.4301, 0.5232, 0.7781], ["O", 0.0215, 0.6856, 0.3795], ["O", 0.1312, 0.9977, 0.3324], ["O", 0.1328, 0.9003, 0.6983], ["O", 0.7857, 0.0232, 0.5776], ["O", 0.0666, 0.6668, 0.6775], ["O", 0.5062, 0.0581, 0.6215], ["Zr", 0.8109, 0.6291, 0.8031], ["Zr", 0.9547, 0.8054, 0.339], ["O", 0.7076, 0.7911, 0.5327], ["O", 0.2609, 0.4894, 0.4719], ["Zr", 0.5035, 0.9177, 0.7649], ["O", 0.8205, 0.1893, 0.4131], ["Zr", 0.8683, 0.8489, 0.4908], ["O", 0.256, 0.3788, 0.6055], ["O", 0.7822, 0.2169, 0.6254], ["O", 0.9221, 0.5878, 0.5959], ["O", 0.432, 0.9766, 0.313], ["O", 0.0865, 0.4031, 0.7373], ["Zr", 0.5237, 0.6627, 0.8387], ["O", 0.6971, 0.7483, 0.7789], ["Hf", 0.3083, 0.0434, 0.3424], ["Zr", 0.6089, 0.1503, 0.3155], ["Zr", 0.6295, 0.9012, 0.5062], ["O", 0.4631, 0.3359, 0.5861], ["Zr", 0.1132, 0.7747, 0.4508], ["O", 0.7822, 0.9472, 0.4521], ["O", 0.6501, 0.8009, 0.8863], ["Zr", 0.938, 0.0389, 0.6302], ["Zr", 0.3104, 0.6682, 0.4912], ["O", 0.8859, 0.5265, 0.8272], ["O", 0.8585, 0.3957, 0.7202], ["Zr", 0.7986, 0.9148, 0.8424], ["O", 0.0341, 0.0268, 0.4902], ["Zr", 0.8269, 0.5342, 0.5196], ["O", 0.9473, 0.8947, 0.5791], ["O", 0.5384, 0.849, 0.5814], ["O", 0.1959, 0.3789, 0.8187], ["Zr", 0.8071, 0.106, 0.7435], ["O", 0.3072, 0.1154, 0.4155], ["O", 0.6922, 0.5139, 0.7484], ["O", 0.3295, 0.8824, 0.7276], ["O", 0.2943, 0.702, 0.3139], ["Zr", 0.7082, 0.7794, 0.6986], ["O", 0.1693, 0.4317, 0.3616], ["Zr", 0.5346, 0.2219, 0.5836], ["Zr", 0.2695, 0.5391, 0.7675], ["O", 0.2726, 0.2621, 0.3488], ["O", 0.1673, 0.2646, 0.442], ["Hf", 0.1284, 0.5707, 0.3499], ["Zr", 0.1088, 0.2307, 0.7699], ["O", 0.6879, 0.9642, 0.7945], ["Hf", 0.3995, 0.0302, 0.4628], ["O", 0.3573, 0.1198, 0.6963], ["Zr", 0.1422, 0.0114, 0.5538], ["O", 0.6798, 0.542, 0.5443], ["O", 0.1406, 0.678, 0.5135], ["O", 0.0059, 0.3024, 0.4961], ["O", 0.8965, 0.249, 0.808], ["O", 0.9346, 0.043, 0.7822], ["O", 0.772, 0.9716, 0.6801], ["Zr", 0.853, 0.2091, 0.5489], ["O", 0.5438, 0.107, 0.4046], ["Zr", 0.0137, 0.3007, 0.4129], ["O", 0.9061, 0.829, 0.8338], ["O", 0.9752, 0.5192, 0.3026], ["Zr", 0.5659, 0.5985, 0.5021], ["O", 0.2852, 0.9024, 0.3959], ["O", 0.9515, 0.7255, 0.7474], ["O", 0.7693, 0.6728, 0.6524], ["Zr", 0.3393, 0.0767, 0.7764], ["Zr", 0.3056, 0.2447, 0.6368], ["Hf", 0.9708, 0.7674, 0.6517], ["O", 0.9822, 0.1243, 0.3749], ["O", 0.0074, 0.881, 0.4172], ["O", 0.495, 0.7144, 0.4787], ["O", 0.3304, 0.0923, 0.5909], ["Zr", 0.9628, 0.4409, 0.7846], ["O", 0.6731, 0.3806, 0.6261], ["Zr", 0.118, 0.3637, 0.6566], ["O", 0.5333, 0.8362, 0.6875], ["O", 0.3092, 0.7909, 0.6279], ["O", 0.1744, 0.1086, 0.7814], ["O", 0.232, 0.2021, 0.5411], ["O", 0.5472, 0.6341, 0.6743], ["Zr", 0.5911, 0.5135, 0.627], ["O", 0.219, 0.9405, 0.4953], ["O", 0.0183, 0.2205, 0.5895], ["O", 0.4775, 0.5571, 0.3551], ["Zr", 0.4245, 0.6824, 0.6304], ["O", 0.7098, 0.0665, 0.316], ["O", 0.034, 0.4529, 0.6176], ["H", 0.7713, 0.276, 0.2427], ["H", 0.0146, 0.696, 0.2651], ["H", 0.2306, 0.2676, 0.3162], ["H", 0.4606, 0.2766, 0.3067], ["H", 0.8891, 0.1996, 0.8428], ["H", 0.8204, 0.0856, 0.9143], ["H", 0.3133, 0.4716, 0.8747], ["H", 0.6044, 0.5032, 0.8822]]}, "structure_after_r2scan": {"lattice_angstrom": [[12.271, 0.0, 0.0], [-6.135, 10.627, 0.0], [0.0, 0.0, 24.245]], "sites_fractional": [["Mo", 0.2074, 0.6579, 0.0816], ["Te", 0.8729, 0.325, 0.0074], ["Te", 0.874, 0.3251, 0.1558], ["Mo", 0.3685, 0.9872, 0.0803], ["Te", 0.039, 0.6592, 0.0083], ["Te", 0.0393, 0.6586, 0.155], ["Mo", 0.2086, 0.1589, 0.0822], ["Te", 0.8716, 0.826, 0.0081], ["Te", 0.8732, 0.8257, 0.1576], ["Mo", 0.3713, 0.4905, 0.0828], ["Te", 0.0399, 0.1579, 0.0091], ["Te", 0.0406, 0.1594, 0.1561], ["Mo", 0.5385, 0.8259, 0.0824], ["Te", 0.2065, 0.4911, 0.0074], ["Te", 0.2054, 0.4921, 0.157], ["Mo", 0.5381, 0.3257, 0.0824], ["Te", 0.2043, 0.9918, 0.0066], ["Te", 0.2074, 0.9922, 0.1563], ["Mo", 0.7073, 0.6594, 0.083], ["Te", 0.3728, 0.3261, 0.0077], ["Te", 0.3728, 0.3251, 0.1573], ["Mo", 0.8711, 0.9908, 0.0831], ["Te", 0.5393, 0.6579, 0.0094], ["Te", 0.539, 0.659, 0.1567], ["Mo", 0.7067, 0.1588, 0.0821], ["Te", 0.3725, 0.8226, 0.0063], ["Te", 0.3711, 0.8244, 0.1564], ["Mo", 0.871, 0.4904, 0.0818], ["Te", 0.5385, 0.1582, 0.008], ["Te", 0.5342, 0.153, 0.154], ["Mo", 0.0391, 0.8277, 0.0821], ["Te", 0.7049, 0.4924, 0.0082], ["Te", 0.7058, 0.4913, 0.1567], ["Mo", 0.0404, 0.3267, 0.0819], ["Te", 0.7053, 0.9917, 0.0088], ["Te", 0.7048, 0.9925, 0.1573], ["O", 0.2173, 0.3023, 0.7036], ["O", 0.705, 0.3183, 0.3597], ["Zr", 0.8412, 0.5046, 0.3596], ["Zr", 0.1157, 0.0978, 0.4046], ["O", 0.9707, 0.1896, 0.6934], ["Zr", 0.5042, 0.4233, 0.762], ["O", 0.4316, 0.2608, 0.7987], ["Zr", 0.1736, 0.3303, 0.5236], ["O", 0.6849, 0.281, 0.2517], ["O", 0.6171, 0.5529, 0.8455], ["O", 0.1628, 0.9053, 0.8006], ["Zr", 0.021, 0.9355, 0.7649], ["O", 0.4193, 0.175, 0.2989], ["Zr", 0.8386, 0.4078, 0.6372], ["O", 0.4857, 0.5848, 0.5756], ["O", 0.8734, 0.0933, 0.8814], ["O", 0.5207, 0.1938, 0.4972], ["Zr", 0.6246, 0.0031, 0.6315], ["O", 0.2769, 0.5678, 0.6818], ["Zr", 0.3271, 0.4371, 0.3969], ["Zr", 0.2931, 0.9548, 0.6453], ["O", 0.1182, 0.0936, 0.629], ["Zr", 0.402, 0.8326, 0.3619], ["O", 0.7039, 0.6958, 0.4365], ["Zr", 0.6504, 0.7072, 0.362], ["O", 0.9311, 0.7214, 0.4916], ["O", 0.4623, 0.3901, 0.6823], ["O", 0.2238, 0.6841, 0.4165], ["O", 0.3818, 0.5572, 0.887], ["O", 0.9712, 0.4521, 0.4017], ["O", 0.4276, 0.8904, 0.4662], ["Zr", 0.6927, 0.2542, 0.443], ["O", 0.1227, 0.8484, 0.5965], ["O", 0.7875, 0.6416, 0.3369], ["O", 0.6808, 0.1032, 0.5025], ["O", 0.5843, 0.8424, 0.3677], ["O", 0.8166, 0.8747, 0.3368], ["O", 0.136, 0.613, 0.785], ["Zr", 0.7788, 0.017, 0.3682], ["O", 0.4557, 0.0321, 0.8035], ["O", 0.4171, 0.7368, 0.7945], ["Zr", 0.1313, 0.6591, 0.5978], ["O", 0.4455, 0.4504, 0.456], ["O", 0.2686, 0.6121, 0.5688], ["O", 0.9144, 0.8986, 0.6887], ["O", 0.7662, 0.4569, 0.4427], ["O", 0.7983, 0.3545, 0.531], ["Hf", 0.1423, 0.7671, 0.7486], ["O", 0.1118, 0.8373, 0.2867], ["O", 0.6338, 0.0786, 0.7132], ["O", 0.4262, 0.5303, 0.776], ["O", 0.0107, 0.6864, 0.3789], ["O", 0.1082, 0.0153, 0.3283], ["O", 0.1272, 0.9056, 0.6962], ["O", 0.7787, 0.0272, 0.5744], ["O", 0.0617, 0.673, 0.6762], ["O", 0.4992, 0.0626, 0.6182], ["Zr", 0.8053, 0.6356, 0.8011], ["Zr", 0.9577, 0.8172, 0.3372], ["O", 0.7004, 0.7961, 0.5293], ["O", 0.2564, 0.4963, 0.4705], ["Zr", 0.4969, 0.922, 0.7619], ["O", 0.8125, 0.1948, 0.4132], ["Zr", 0.8607, 0.8544, 0.4873], ["O", 0.2497, 0.3812, 0.6032], ["O", 0.7759, 0.2198, 0.6225], ["O", 0.9155, 0.5913, 0.5947], ["O", 0.4247, 0.9712, 0.3099], ["O", 0.082, 0.4083, 0.7344], ["Zr", 0.5189, 0.6695, 0.8378], ["O", 0.6909, 0.7537, 0.7764], ["Hf", 0.2721, 0.0105, 0.329], ["Zr", 0.5939, 0.1572, 0.3128], ["Zr", 0.6219, 0.906, 0.5023], ["O", 0.4554, 0.3393, 0.5839], ["Zr", 0.1062, 0.7773, 0.4488], ["O", 0.7753, 0.9532, 0.4493], ["O", 0.6474, 0.8062, 0.8847], ["Zr", 0.932, 0.0437, 0.6269], ["Zr", 0.3034, 0.6744, 0.4893], ["O", 0.8819, 0.5333, 0.8228], ["O", 0.8516, 0.3937, 0.7182], ["Zr", 0.7937, 0.9227, 0.8412], ["O", 0.0289, 0.0297, 0.4848], ["Zr", 0.8211, 0.5394, 0.5178], ["O", 0.9402, 0.9048, 0.5747], ["O", 0.5299, 0.8533, 0.5775], ["O", 0.1899, 0.3865, 0.8162], ["Zr", 0.8007, 0.1109, 0.7404], ["O", 0.2923, 0.1055, 0.403], ["O", 0.6875, 0.5228, 0.7454], ["O", 0.3215, 0.884, 0.7247], ["O", 0.2867, 0.7012, 0.3139], ["Zr", 0.7017, 0.7844, 0.6962], ["O", 0.1617, 0.4373, 0.3604], ["Zr", 0.5252, 0.2236, 0.5791], ["Zr", 0.2655, 0.5451, 0.765], ["O", 0.2764, 0.2826, 0.3451], ["O", 0.1643, 0.2728, 0.4386], ["Hf", 0.1191, 0.5742, 0.3489], ["Zr", 0.1006, 0.2366, 0.768], ["O", 0.6819, 0.9703, 0.7922], ["Hf", 0.3892, 0.0367, 0.4535], ["O", 0.3494, 0.1244, 0.694], ["Zr", 0.1358, 0.0169, 0.55], ["O", 0.6729, 0.5469, 0.5415], ["O", 0.1322, 0.6826, 0.5126], ["O", 0.0012, 0.3064, 0.4938], ["O", 0.8952, 0.2525, 0.8049], ["O", 0.9273, 0.0475, 0.7789], ["O", 0.7656, 0.9769, 0.6768], ["Zr", 0.8458, 0.2125, 0.545], ["O", 0.5395, 0.1118, 0.4003], ["Zr", 0.007, 0.3055, 0.4104], ["O", 0.8995, 0.8356, 0.8307], ["O", 0.9651, 0.5233, 0.3012], ["Zr", 0.5594, 0.6038, 0.4987], ["O", 0.2709, 0.8967, 0.3911], ["O", 0.9447, 0.7318, 0.7445], ["O", 0.7632, 0.6786, 0.6494], ["Zr", 0.3318, 0.0824, 0.7743], ["Zr", 0.2999, 0.2486, 0.6356], ["Hf", 0.9641, 0.7705, 0.6502], ["O", 0.9748, 0.1341, 0.3731], ["O", 0.005, 0.8837, 0.4128], ["O", 0.4874, 0.7189, 0.4756], ["O", 0.3231, 0.0969, 0.5886], ["Zr", 0.9586, 0.4446, 0.7827], ["O", 0.6665, 0.383, 0.6217], ["Zr", 0.1119, 0.3671, 0.6541], ["O", 0.5266, 0.8406, 0.6839], ["O", 0.3019, 0.7965, 0.6246], ["O", 0.1669, 0.1141, 0.7785], ["O", 0.2252, 0.2056, 0.5364], ["O", 0.5417, 0.6388, 0.6716], ["Zr", 0.5847, 0.5177, 0.624], ["O", 0.2136, 0.9463, 0.4917], ["O", 0.011, 0.2252, 0.5871], ["O", 0.4726, 0.5724, 0.3537], ["Zr", 0.4184, 0.6866, 0.6275], ["O", 0.7013, 0.0796, 0.315], ["O", 0.027, 0.4571, 0.6163], ["H", 0.7737, 0.3413, 0.2557], ["H", 0.1058, 0.7616, 0.2708], ["H", 0.2347, 0.2875, 0.3122], ["H", 0.4085, 0.2465, 0.3078], ["H", 0.8868, 0.2043, 0.8404], ["H", 0.8452, 0.1005, 0.9177], ["H", 0.3089, 0.4773, 0.8763], ["H", 0.5993, 0.5079, 0.8801]]}, "definitions": "The barrier for holes is the channel's valence edge less the insulator's, and that for electrons is the insulator's conduction edge less the channel's. By our own rule, the glass's valence edge passes over one filled level for every 20 anions, which in oxides usually puts it 0.2 to 0.7 eV under the highest, and with nitrogen can put it further. Its conduction edge passes over up to as many empty levels that are spread over fewer than ten atoms.", "run_times": ["r²SCAN and HSE06 on the channel in our DFT code, 2 runs (3 to 12 atoms): 17 to 235 s each on 16 vCPUs (AMD EPYC, Intel Xeon).", "melt, quench and vibrations of the glass with PET-MAD, 6 runs (99 atoms): 2,124 to 2,845 s each on 4 vCPUs (AMD EPYC).", "r²SCAN relaxation of the glass in our DFT code, 6 runs (99 atoms): 138 to 307 s each on 16 vCPUs (AMD EPYC).", "levels of the glass in our DFT code, once with HSE06 and twice with dielectric-dependent PBE0, 6 runs (99 atoms): 221 to 571 s each on 16 vCPUs (AMD EPYC, Intel Xeon).", "melt and quench of the film with PET-MAD, 16 runs (150 atoms): 2,402 to 4,695 s each on 4 vCPUs (AMD EPYC).", "relaxation of the sheet on the film with PET-MAD and D3, 16 runs (186 atoms): 472 to 1,298 s each on 4 vCPUs (AMD EPYC).", "r²SCAN+rVV10 relaxation of the stack in our DFT code, 16 runs (186 atoms): 109 to 322 s each on 16 vCPUs (AMD EPYC, Intel Xeon)."]}